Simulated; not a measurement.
{"series": "Guests making the same hops into vacancies of amorphous Ni₅₀Ta₅₀, in which only the guest changes", "guest": "Hf", "host": "amorphous Ni₅₀Ta₅₀", "what": "One Hf atom on a site of Ni or Ta, hopping into a vacancy of that site's element beside it. A real glass needn't diffuse by vacancies, which can close up, above all when it's warm.", "method": "Plane-wave PAW DFT in our DFT code, in neutral cells at the host's own lattice, with a Gaussian smearing of 0.1 eV and no vibrational terms. r²SCAN relaxed the atoms to about 0.025 eV/Å, and ran climbing-image elastic bands to 0.06, at the one k-point (¼, ¼, ¼) and without the program's default test that a top has only one unstable direction. Its energies are single points with a search for lower electronic states, on a shifted 2×2×2 mesh, with a smooth cutoff centred on 510 eV, and are extrapolated to no smearing. PBEsol and RPBE have the same structures, scaled to the host's volume in that functional, with no relaxation or search of their own, so a very low barrier can come out negative. They start from r²SCAN's state, or for a foreign guest from V to Ni afresh, with a moment on it.", "search": "The learned potential PET-MAD-S 1.6 tried 96 random vacancies, each with up to three of its nearest like atoms. 76 stayed open at both ends of a hop with a barrier, and each took its easiest such hop. r²SCAN ran 12 of them for the host's own atom, and these are among those that it confirmed. So they aren't a fair sample of all its sites, and probably favour that atom over a guest. A guest starts from that atom's band. The potential also relaxed three bowed paths for it, and r²SCAN ran the lowest that went another way, if that was about as low. Other neighbours' hops, and the vacancy's way back round the guest, weren't tried.", "definitions": "The substitution energy is that of exchanging a host atom for the guest, with both elements as reservoirs. It and the binding count from any lower state to which the host relaxed once its atom was put back (host_settled_by_eV). A vacancy's formation energy is against its own element too. The binding is positive where the guest makes the vacancy cheaper to form. The barrier is the path's top over its start. The activation over the host's own atom is the guest's barrier, less that atom's on the same hop and less the binding. An element's reference is its crystal, relaxed in each functional: hexagonal close-packed Hf; face-centred cubic Ni (μB an atom: 0.7 in r²SCAN, 0.6 in PBEsol, 0.7 in RPBE); body-centred cubic Ta. A rate is (kT/h) exp(−barrier/kT), with that prefactor assumed, for a guest that is already at the start. It ignores the hop back, and so is no rate of diffusion. Neighbours lie within 0.45 Å of the sum of the two covalent radii. Charges and volumes are Bader's, and are null where the program warned of unstable basins at or beside the guest, and for Be, whose charges proved erratic. Moments are Hirshfeld's, and in a host that is otherwise no magnet a small one on the cell alone may be an artefact. atoms_near lists those within 3.6 Å of the guest, by their x, y and z from it in Å. band is at the one k-point, and gives each image's distance of the guest from its start in Å, and its energy in eV. Of the other bands, an unfinished one was usually stopped as too high, so its top is no saddle, and one to no well ends under 0.05 eV below its top. band's_warnings are the program's own codes. estimated_change_at_a_relaxed_volume_eV comes from the pressures and the bulk modulus, and isn't included in any value.", "lab_check": "This missed its check. In 14 cases in glasses of metals alone, changes between guests in the main method's mean activation over the host's own atom were set against those in measured activation energies of diffusion (Hahn et al., 1987; Dörner and Mehrer, 1991; Sharma et al., 1994; Faupel et al., 2003). They were off by a mean of 0.28 eV, or 99% of their measured size, and 3 of the 6 over 0.3 eV had the right sign. No barrier, binding, substitution energy or vacancy's energy was checked by itself.", "known_errors": "Sites differ, and one guest's barriers in one host scatter by a median 60% of their mean. A missed path leaves a barrier too high. Twice as many bowed paths from another seed moved 48 barriers by a mean of 0.000 eV (0.0% of their mean size). Going from the one k-point to the mesh moved 1309 barriers of voids and vacancies by a mean of 0.05 eV (5% of their mean size), and a 3×3×3 mesh then moved 16 voids' barriers by a mean of 0.02 eV (1% of their mean size). VASP's r²SCAN, on the same structures, differed from 23 barriers by a mean of 0.005 eV (0.5% of their mean size). The test of a top's order left 13 voids' barriers unchanged, 12 of them in metallic glasses. Three more, in trial cells of nitrides, gave no comparison, as the repeat found a lower start. No larger cell was tried.", "the_host": {"cells": "3 periodic cells with no surface, chosen from four or five for a low energy and no strong Bragg peak, though so small a cell can be partly ordered or demixed. Learned potentials quenched them from the melt (NEP89, under 1 GPa, at about 2 and 8 K/ps). The learned PET-MAD-S 1.6 annealed each briefly and kept whichever of 450 or more local disturbances, swaps of unlike atoms among them, lowered it, and r²SCAN relaxed it to about zero stress. Such a glass can still settle further, and a deposited film can be more porous, less pure or crystalline.", "atoms_in_a_cell": {"Ni": 50, "Ta": 50}, "in_r²SCAN_without_spin": {"density_g_cm3": 13.91, "one_cell's_rough_bulk_modulus_GPa": 230, "states_at_the_Fermi_level_per_eV_and_atom": 0.83, "mean_Bader_charges_e": {"Ni": -0.81, "Ta": 0.81}}}, "over_the_hops": {"on_Ni_sites": {"substitution_energy_eV": {"count": 2, "mean": {"r²SCAN": 1.12, "PBEsol": 1.1, "RPBE": 1.07}, "r²SCAN's_range": [0.6, 1.65], "r²SCAN's_standard_error": 0.52, "methods'_agreement_beyond_0.05_eV": {"on_each_member's_sign": {"agree": 2, "disagree": 0}, "on_each_pair's_order": {"agree": 1, "disagree": 0}}}, "binding_to_the_vacancy_eV": {"count": 2, "mean": {"r²SCAN": 0.31, "PBEsol": 0.32, "RPBE": 0.29}, "r²SCAN's_range": [0.04, 0.57], "r²SCAN's_standard_error": 0.27, "methods'_agreement_beyond_0.05_eV": {"on_each_member's_sign": {"agree": 1, "disagree": 0, "too_close_to_tell": 1}, "on_each_pair's_order": {"agree": 1, "disagree": 0}}}, "barrier_eV": null, "activation_over_the_host's_own_atom_eV": null}, "on_Ta_sites": {"substitution_energy_eV": {"count": 2, "mean": {"r²SCAN": 0.04, "PBEsol": 0.01, "RPBE": 0.03}, "r²SCAN's_range": [-0.03, 0.11], "r²SCAN's_standard_error": 0.07, "methods'_agreement_beyond_0.05_eV": {"on_each_member's_sign": {"agree": 1, "disagree": 0, "too_close_to_tell": 1}, "on_each_pair's_order": {"agree": 1, "disagree": 0}}}, "binding_to_the_vacancy_eV": null, "barrier_eV": null, "activation_over_the_host's_own_atom_eV": null}}, "hops": [{"hop": 1, "cell": 1, "between_sites_of": "Ni", "no_barrier": "From both sites the guest relaxed to within 1 Å of one place, so it makes no hop between them.", "substitution_energy_eV": {"r²SCAN": 1.65, "PBEsol": 1.57, "RPBE": 1.53}, "binding_to_the_vacancy_eV": {"r²SCAN": 0.57, "PBEsol": 0.58, "RPBE": 0.48}, "barrier_of_the_host's_own_atom_eV": {"r²SCAN": 0.93, "PBEsol": 0.86, "RPBE": 0.83}, "vacancy's_formation_energy_with_no_guest_eV": {"r²SCAN": 1.58, "PBEsol": 1.68, "RPBE": 1.55}, "in_r²SCAN": {"with_no_vacancy": {"distance_from_the_site_Å": 0.3, "neighbours": {"Ni": {"count": 4, "shortest_Å": 2.42, "mean_Å": 2.83}, "Ta": {"count": 9, "shortest_Å": 2.65, "mean_Å": 2.91}}, "charge_e": 0.89, "volume_Å³": 14.0, "moment_μB": 0.0}, "at_the_start": {"neighbours": {"Ni": {"count": 2, "shortest_Å": 2.91, "mean_Å": 3.12}, "Ta": {"count": 12, "shortest_Å": 2.61, "mean_Å": 3.14}}, "charge_e": 0.76, "volume_Å³": 16.2, "moment_μB": 0.0, "atoms_near": "Ta 0.30 -2.37 1.05; Ta 0.38 1.23 -2.34; Ta -2.19 0.09 1.74; Ta -1.69 2.33 0.10; Ni -0.18 1.71 2.34; Ta 1.78 -1.33 -1.95; Ta 2.75 1.14 -0.71; Ta 2.16 0.52 2.24; Ta 1.25 2.94 0.42; Ni 0.13 -3.06 -1.32; Ta -2.43 -2.40 -0.38; Ni 3.19 -1.21 0.46; Ta -2.92 0.03 -1.84"}}}, {"hop": 2, "cell": 1, "between_sites_of": "Ni", "no_barrier": "From both sites the guest relaxed to within 1 Å of one place, so it makes no hop between them.", "doubts": ["Some of these results are doubtful; see the notes after them."], "substitution_energy_eV": {"r²SCAN": 0.6, "PBEsol": 0.63, "RPBE": 0.6}, "binding_to_the_vacancy_eV": {"r²SCAN": 0.04, "PBEsol": 0.06, "RPBE": 0.09}, "barrier_of_the_host's_own_atom_eV": {"r²SCAN": 2.12, "PBEsol": 2.13, "RPBE": 1.87}, "vacancy's_formation_energy_with_no_guest_eV": {"r²SCAN": 0.81, "PBEsol": 0.81, "RPBE": 0.8}, "in_r²SCAN": {"with_no_vacancy": {"distance_from_the_site_Å": 0.8, "neighbours": {"Ni": {"count": 6, "shortest_Å": 2.47, "mean_Å": 2.65}, "Ta": {"count": 10, "shortest_Å": 2.88, "mean_Å": 3.3}}, "charge_e": 1.34, "volume_Å³": 13.5, "moment_μB": 0.0}, "at_the_start": {"neighbours": {"Ni": {"count": 5, "shortest_Å": 2.51, "mean_Å": 2.61}, "Ta": {"count": 9, "shortest_Å": 2.88, "mean_Å": 3.21}}, "charge_e": 1.24, "volume_Å³": 14.2, "moment_μB": 0.0, "atoms_near": "Ni -2.10 0.79 1.12; Ni -1.29 1.95 -0.93; Ni -1.12 0.02 -2.35; Ni 1.63 -1.60 -1.23; Ni 2.78 0.35 -0.25; Ta -0.18 1.38 2.52; Ta -0.61 -2.73 -0.76; Ta 1.55 0.98 -2.28; Ta 2.03 -1.77 1.37; Ta -0.66 -2.04 2.23; Ta 1.25 3.01 0.08; Ta 2.57 1.42 2.01; Ta -3.46 0.06 -1.00"}}, "notes_on_the_results": {"doubts": ["At the start, a host atom lies over 1 Å from its place in the hop of the host's own atom."]}}, {"hop": 3, "cell": 2, "between_sites_of": "Ta", "no_barrier": "The guest hardly rests at its start, as its path rises by under 0.05 eV, on the band or in the single points.", "no_binding": "The pair falls from its start with hardly any barrier, so that is no resting place.", "substitution_energy_eV": {"r²SCAN": 0.11, "PBEsol": 0.08, "RPBE": 0.09}, "barrier_of_the_host's_own_atom_eV": {"r²SCAN": 0.25, "PBEsol": 0.17, "RPBE": 0.26}, "vacancy's_formation_energy_with_no_guest_eV": {"r²SCAN": 1.51, "PBEsol": 1.63, "RPBE": 1.46}, "in_r²SCAN": {"with_no_vacancy": {"distance_from_the_site_Å": 0.1, "neighbours": {"Ni": {"count": 4, "shortest_Å": 2.51, "mean_Å": 2.7}, "Ta": {"count": 10, "shortest_Å": 2.67, "mean_Å": 3.06}}, "charge_e": 1.13, "volume_Å³": 13.8, "moment_μB": 0.0}, "at_the_start": {"neighbours": {"Ni": {"count": 4, "shortest_Å": 2.5, "mean_Å": 2.71}, "Ta": {"count": 8, "shortest_Å": 2.83, "mean_Å": 3.12}}, "charge_e": 1.37, "volume_Å³": 14.9, "moment_μB": 0.0, "atoms_near": "Ni -2.01 1.32 -0.67; Ni -1.16 -2.26 0.36; Ni 2.06 1.71 0.15; Ta -0.19 2.80 0.38; Ta 1.02 -2.27 -1.54; Ta 2.90 -0.68 0.20; Ni -2.27 1.35 1.65; Ta -1.82 -1.49 -2.08; Ta 1.15 -2.32 1.83; Ta -1.38 -0.80 2.77; Ta 1.29 0.26 3.02; Ta -3.28 -0.76 0.22; Ni -1.54 0.70 -3.09; Ni -0.87 2.80 -2.08"}}}, {"hop": 4, "cell": 3, "between_sites_of": "Ta", "no_barrier": "From both sites the guest relaxed to within 1 Å of one place, so it makes no hop between them.", "no_binding": "The guest's places with and without the vacancy are 2.5 Å apart, so the difference between two sites would count as binding.", "doubts": ["At the start, the guest lies over 1 Å from its place in the hop of the host's own atom."], "substitution_energy_eV": {"r²SCAN": -0.03, "PBEsol": -0.06, "RPBE": -0.03}, "barrier_of_the_host's_own_atom_eV": {"r²SCAN": 0.15, "PBEsol": 0.1, "RPBE": 0.17}, "vacancy's_formation_energy_with_no_guest_eV": {"r²SCAN": 2.99, "PBEsol": 3.06, "RPBE": 2.75}, "in_r²SCAN": {"with_no_vacancy": {"distance_from_the_site_Å": 0.0, "neighbours": {"Ni": {"count": 7, "shortest_Å": 2.52, "mean_Å": 2.84}, "Ta": {"count": 8, "shortest_Å": 2.79, "mean_Å": 3.03}}, "charge_e": 1.24, "volume_Å³": 13.6, "moment_μB": 0.0}, "at_the_start": {"neighbours": {"Ni": {"count": 9, "shortest_Å": 2.63, "mean_Å": 2.8}, "Ta": {"count": 6, "shortest_Å": 3.1, "mean_Å": 3.23}}, "charge_e": 1.62, "volume_Å³": 14.0, "moment_μB": 0.0, "atoms_near": "Ni -1.90 0.64 -1.70; Ni 1.01 2.13 1.18; Ni 1.88 1.52 -1.21; Ni -0.94 1.13 2.29; Ni -1.55 2.29 0.16; Ni 0.34 -2.70 -0.52; Ni 1.98 -1.56 1.15; Ni 0.55 -0.10 -2.88; Ta -0.27 -2.24 2.13; Ta -1.54 -1.74 -2.09; Ta -0.15 2.39 -2.12; Ta 1.36 0.08 2.90; Ni -2.00 -2.62 0.26; Ta 3.24 0.44 0.51; Ta 2.43 -1.91 -1.44"}}}], "run_times": ["r²SCAN relaxations and elastic bands in our DFT code, for a hop into a vacancy, 7 runs (99 atoms): 22 to 48 s each on one H100.", "searches for lower electronic states, and single points in r²SCAN, PBEsol and RPBE, in our DFT code, 6 runs (99 to 100 atoms): 58 to 183 s each on one H200.", "a search for paths on the learned potential PET-MAD-S 1.6, 4 runs (99 atoms): 38 to 424 s each on 4 vCPUs (AMD EPYC).", "searches for lower electronic states, and single points in r²SCAN, PBEsol and RPBE, in our DFT code, 9 runs (99 to 100 atoms): 56 to 197 s each on one H100.", "r²SCAN relaxations in our DFT code, of a guest on the host's site, 4 runs (100 atoms): 272 to 511 s each on 8 vCPUs (AMD EPYC 9755, Intel Xeon 6975P-C).", "r²SCAN relaxations and elastic bands in our DFT code, for a hop into a vacancy (99 atoms): 27 s on one H200.", "r²SCAN relaxation of an element's crystal in our DFT code, 3 runs (1 to 2 atoms): 7 to 15 s each on 8 vCPUs (AMD EPYC).", "PBEsol relaxation of an element's crystal in our DFT code, 3 runs (1 to 2 atoms): 7 to 10 s each on 8 vCPUs (AMD EPYC).", "RPBE relaxation of an element's crystal in our DFT code, 3 runs (1 to 2 atoms): 8 to 11 s each on 8 vCPUs (AMD EPYC)."]}